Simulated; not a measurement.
{"formula": "Nb6VPd", "space_group": "I4/mmm", "property": "electric field gradients and quadrupole couplings", "method": {"name": "r²SCAN", "program": "our DFT code", "known_error": "In our tests on 74 crystals, none a known magnet or with a U, 83 quadrupole couplings lay typically 10% from the measured ones, but small ones can be far off, and in four salts with nearly degenerate d orbitals Fe's Mössbauer splittings were mostly 1.6 to 3 times too large."}, "notes": ["The gradients are for atoms at rest. Vzz is the tensor's principal value of largest size. A coupling is the size of eQVzz/h, for the isotope's tabulated quadrupole moment Q (Stone, IAEA, INDC(NDS)-0833, 2021). A site's number counts its element's sites in the structure's order.", "The gradient at Pd is what is left of large parts that cancel. In our repeats of gradients over 0.3 × 10²¹ V/m² that passed our other checks, our DFT code's and VASP's sizes differed by over a quarter at 3 of 36 sites of Pd and 12 of 55 of Pt.", "The gradients are those of the magnetic state, whose order, uneven filling of the orbitals or slight distortion can give a site a gradient or an asymmetry that the structure's symmetry forbids. Where it makes a site's atoms differ, the largest is given. An NQR line leaves out the hyperfine field of that order, which would split it.", "The remaining notes are on the crystal's structure and ground state.", "r²SCAN can give a metal moments that are too large, or that the real one lacks, and can choose the wrong order."], "caution": "Some of these results are doubtful; see the notes after them.", "structure": {"cell": {"a": 4.624, "c": 12.833}, "sites": [["Nb", "4e", 0, 0, 0.2447], ["Nb", "8g", 0, 0.5, 0.124], ["V", "2a", 0, 0, 0], ["Pd", "2b", 0, 0, 0.5]], "relaxed_in": "r²SCAN", "starting_structure": "a calculated one from the Alexandria database"}, "values": {"sites": {"Nb1": {"Vzz_1e21_V_per_m2": 4.52, "asymmetry": 0.02, "Vzz_axis": "along c", "isotope": "93Nb", "quadrupole_coupling_size_MHz": 35.0, "highest_NQR_line_MHz": 5.83}, "Nb2": {"Vzz_1e21_V_per_m2": -1.58, "asymmetry": 0.77, "Vzz_axis": "at right angles to c", "isotope": "93Nb", "quadrupole_coupling_size_MHz": 12.2, "highest_NQR_line_MHz": 1.94}, "V": {"Vzz_1e21_V_per_m2": -6.45, "asymmetry": 0.04, "isotope": "51V", "quadrupole_coupling_size_MHz": 8.11, "highest_NQR_line_MHz": 1.74}, "Pd": {"Vzz_1e21_V_per_m2": -1.49, "asymmetry": 0.04, "isotope": "105Pd", "quadrupole_coupling_size_MHz": 23.7, "highest_NQR_line_MHz": 7.11}}}, "ground_state": {"method": "r²SCAN", "program": "our DFT code", "energy_above_hull_meV_per_atom": 76, "magnetic_order": "antiferromagnetic"}, "notes_on_the_results": {"notes": ["At Nb2, a coarser mesh of k-points changes the gradient by 5%.", "By Löwdin's projections, Nb1's d orbitals hold 4.40 electrons, and dxy + dx²−y² − (dxz + dyz)/2 − dz² is 0.00, with z along the axis of Vzz; Nb2's d orbitals hold 4.32 electrons, and dxy + dx²−y² − (dxz + dyz)/2 − dz² is +0.09, with z along the axis of Vzz. These counts move charge from anions to cations, so they compare only between sites with like neighbours, and to about 0.03 electron. A positive imbalance makes Vzz more positive, but uneven p orbitals, which aren't counted, often outweigh it.", "At V and Pd, a coarser mesh of k-points may change the gradient by up to a quarter, or by 0.04 × 10²¹ V/m² where it is small."]}, "run_times": {"this_property": ["Our DFT code, r²SCAN single point with electric field gradients, 2 runs (16 atoms, spin-polarised): 33 s (320 k-points) and 51 s (720 k-points) on 16 vCPUs (AMD EPYC).", "Our DFT code, r²SCAN single point (16 atoms, 400 k-points, spin-polarised): 47 s on 16 vCPUs (AMD EPYC).", "Together these used 35 vCPU-minutes."]}}